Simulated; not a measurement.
{"material": "amorphous Zr₀.₆Ta₀.₄O₂.₂ on GaAs", "family": "amorphous insulators on silicon, germanium and other cubic channels", "design": {"channel": "GaAs", "host": "Zr", "guest": "Ta", "share": 0.4, "nitrogen": 0}, "what": "one cell of amorphous Zr₀.₆Ta₀.₄O₂.₂", "formula": "Ta12Zr18O66", "method": "Quenched from the melt with the learned potential PET-MAD, which also gave the vibrations, and relaxed with its cell in r²SCAN (our DFT code). The gap with vibrations is from one snapshot, so its difference from the gap at rest is noisy. A gap is at Γ. It passes over one filled level for every 20 anions, and up to as many empty ones that are spread over fewer than ten atoms. The optical permittivity is from r²SCAN in VASP.", "check_against_measurements": {"summary": "This method failed its check, against internal photoemission from one group on 12 channels and photoemission from seven groups on silicon. Between channels, a change in the insulator's conduction edge over the channel's valence edge was 0.68 eV off (root mean square), where 0.5 was allowed and predicting no change gives 0.70. A change of insulator was 0.69 eV off for electrons, against 0.64, and 0.87 for holes, against 0.92. Without silica, both were about twice as far off as predicting no change. Against internal photoemission, the conduction edges of insulators other than silica lay 0.5 eV too low on silicon, on average, and 0.5 eV too high on germanium. Barriers for holes were 0.7 eV too high on average, and Al₂O₃'s and HfO₂'s on silicon 0.9 to 2.3 eV too high. Nine of the alloy channels weren't compared, SiGe among them. The channel's gap, which the barrier for electrons subtracts, is unchecked, as are the density, the permittivity and the bonds.", "properties": {}}, "caveats": ["By our own rule, a cell is partly crystallised if its cations' strongest Bragg peak is over half a perfect crystal's. Glassy ones have 0.15 to 0.4 of it, and some lie between.", "The hybrid's gaps of these glasses can miss those of real films by about 2 eV either way. Silica's is 9.9 eV against a measured 8.9 (Afanas'ev and Stesmans, 2000)."], "quench_ps": 14.1, "partly_crystallised": false, "density_g_cm3": 6.256, "optical_permittivity_zz": 4.324, "gap_ev": {"r2scan": 4.211, "hse06": 5.306, "dielectric_dependent_pbe0": 5.899, "dielectric_dependent_pbe0_with_vibrations": 5.703}, "cations": {"Ta": {"anions_around": 5.75, "median_bond_angstrom": 1.963}, "Zr": {"anions_around": 6.778, "median_bond_angstrom": 2.162}}, "largest_force_left_ev_angstrom": 0.027, "structure_from_learned_potential": {"lattice_angstrom": [[11.009, 0.0, 0.0], [0.0, 11.009, 0.0], [0.0, 0.0, 11.009]], "sites_fractional": [["O", 0.5408, 0.4954, 0.1758], ["Ta", 0.4033, 0.5356, 0.2702], ["O", 0.7607, 0.3096, 0.2201], ["O", 0.2203, 0.1296, 0.7697], ["Zr", 0.4129, 0.187, 0.2709], ["O", 0.118, 0.1818, 0.525], ["O", 0.7226, 0.1966, 0.7514], ["Zr", 0.2721, 0.7866, 0.4634], ["O", 0.5373, 0.2603, 0.1402], ["O", 0.9799, 0.7455, 0.3037], ["O", 0.4211, 0.1933, 0.9186], ["O", 0.0308, 0.3408, 0.0948], ["O", 0.9266, 0.7302, 0.8316], ["O", 0.3436, 0.3747, 0.2987], ["Ta", 0.4211, 0.8377, 0.1764], ["Zr", 0.6272, 0.7188, 0.4435], ["O", 0.7705, 0.4783, 0.8033], ["O", 0.8503, 0.7438, 0.5874], ["Zr", 0.3285, 0.3017, 0.813], ["O", 0.386, 0.0194, 0.1696], ["O", 0.9773, 0.4476, 0.88], ["O", 0.3305, 0.6794, 0.6013], ["Zr", 0.0791, 0.7907, 0.9228], ["Zr", 0.8598, 0.3175, 0.7929], ["Zr", 0.4621, 0.8235, 0.6669], ["O", 0.498, 0.5924, 0.3933], ["O", 0.3047, 0.9242, 0.5899], ["O", 0.2623, 0.4816, 0.895], ["O", 0.577, 0.4377, 0.9322], ["O", 0.5781, 0.817, 0.2339], ["O", 0.8135, 0.0363, 0.0692], ["O", 0.2444, 0.0259, 0.9913], ["Zr", 0.9749, 0.1196, 0.4293], ["Ta", 0.6369, 0.3824, 0.0789], ["O", 0.6216, 0.6699, 0.6197], ["Zr", 0.8534, 0.5899, 0.9229], ["O", 0.454, 0.6789, 0.7923], ["O", 0.9592, 0.3315, 0.6436], ["Zr", 0.1813, 0.0092, 0.1868], ["O", 0.8088, 0.9363, 0.8187], ["O", 0.4169, 0.4573, 0.738], ["O", 0.2686, 0.3059, 0.6333], ["O", 0.9236, 0.9765, 0.5331], ["O", 0.098, 0.7878, 0.51], ["Zr", 0.738, 0.9266, 0.21], ["O", 0.7725, 0.1909, 0.4854], ["O", 0.4777, 0.8195, 0.4744], ["O", 0.4544, 0.1802, 0.6592], ["Zr", 0.7443, 0.0801, 0.9052], ["Ta", 0.8527, 0.6242, 0.2237], ["Zr", 0.6128, 0.2405, 0.5991], ["O", 0.8369, 0.0798, 0.2846], ["O", 0.9913, 0.248, 0.2948], ["O", 0.4207, 0.9568, 0.7917], ["O", 0.2055, 0.4933, 0.1389], ["Ta", 0.42, 0.0203, 0.9434], ["Zr", 0.589, 0.5352, 0.761], ["O", 0.17, 0.2855, 0.921], ["Ta", 0.9383, 0.8251, 0.4643], ["O", 0.3556, 0.1092, 0.4194], ["Zr", 0.2942, 0.1099, 0.5863], ["Ta", 0.1097, 0.1034, 0.9009], ["O", 0.6259, 0.4075, 0.6311], ["O", 0.7848, 0.524, 0.0889], ["Zr", 0.1395, 0.3545, 0.2578], ["Ta", 0.1172, 0.3685, 0.5843], ["O", 0.2474, 0.6241, 0.3514], ["Ta", 0.7628, 0.7988, 0.7327], ["Ta", 0.6965, 0.1947, 0.3303], ["Zr", 0.9031, 0.1988, 0.1264], ["O", 0.0573, 0.9523, 0.8467], ["O", 0.0692, 0.9986, 0.3321], ["O", 0.7681, 0.2721, 0.9913], ["O", 0.426, 0.8504, 0.0116], ["Ta", 0.1162, 0.4476, 0.9868], ["O", 0.6987, 0.6879, 0.8488], ["O", 0.77, 0.847, 0.3774], ["Zr", 0.1368, 0.6695, 0.2094], ["O", 0.9447, 0.1739, 0.8801], ["O", 0.7494, 0.6006, 0.35], ["O", 0.0501, 0.0911, 0.0795], ["O", 0.2293, 0.1922, 0.2181], ["Ta", 0.2987, 0.5942, 0.7507], ["O", 0.0004, 0.5353, 0.2422], ["O", 0.2131, 0.7183, 0.8356], ["O", 0.3623, 0.6735, 0.162], ["O", 0.1166, 0.419, 0.4278], ["O", 0.6076, 0.0613, 0.2686], ["O", 0.1599, 0.5124, 0.6701], ["O", 0.6338, 0.8933, 0.6711], ["O", 0.5911, 0.0249, 0.9749], ["O", 0.2741, 0.8556, 0.2861], ["O", 0.8129, 0.7678, 0.1321], ["O", 0.5547, 0.255, 0.4086], ["O", 0.1308, 0.8278, 0.0994], ["O", 0.0384, 0.6186, 0.0176]]}, "structure_after_r2scan": {"lattice_angstrom": [[10.734, 0.212, -0.106], [0.212, 10.984, -0.053], [-0.106, -0.053, 10.967]], "sites_fractional": [["O", 0.5211, 0.4989, 0.1544], ["Ta", 0.3892, 0.5302, 0.2726], ["O", 0.7664, 0.3219, 0.2106], ["O", 0.2923, 0.1005, 0.8156], ["Zr", 0.408, 0.1764, 0.2958], ["O", 0.112, 0.1683, 0.5506], ["O", 0.7309, 0.1889, 0.7492], ["Zr", 0.2607, 0.7765, 0.4641], ["O", 0.5534, 0.2604, 0.1693], ["O", 0.9795, 0.7455, 0.2858], ["O", 0.5046, 0.1596, 0.9162], ["O", 0.0345, 0.3366, 0.088], ["O", 0.9293, 0.7479, 0.8217], ["O", 0.3413, 0.367, 0.3034], ["Ta", 0.4118, 0.8275, 0.1868], ["Zr", 0.6299, 0.7348, 0.4299], ["O", 0.7447, 0.487, 0.8518], ["O", 0.8481, 0.7548, 0.5581], ["Zr", 0.3857, 0.3006, 0.8322], ["O", 0.3728, 0.9973, 0.224], ["O", 0.9747, 0.4652, 0.8825], ["O", 0.3332, 0.6715, 0.5961], ["Zr", 0.0833, 0.8066, 0.912], ["Zr", 0.843, 0.3307, 0.8003], ["Zr", 0.4655, 0.8105, 0.6543], ["O", 0.5007, 0.5906, 0.3779], ["O", 0.3064, 0.9198, 0.6005], ["O", 0.2666, 0.4874, 0.8899], ["O", 0.5331, 0.3899, 0.9317], ["O", 0.5797, 0.8035, 0.2249], ["O", 0.8142, 0.0401, 0.0484], ["O", 0.2678, 0.0468, 0.0261], ["Zr", 0.9643, 0.1338, 0.4403], ["Ta", 0.629, 0.3886, 0.0779], ["O", 0.6006, 0.6513, 0.5947], ["Zr", 0.8472, 0.62, 0.9336], ["O", 0.4562, 0.6746, 0.7912], ["O", 0.9451, 0.3474, 0.6488], ["Zr", 0.1722, 0.003, 0.2015], ["O", 0.7781, 0.9573, 0.8052], ["O", 0.4266, 0.4538, 0.7207], ["O", 0.2427, 0.2918, 0.692], ["O", 0.8972, 0.9904, 0.5295], ["O", 0.0866, 0.7932, 0.5128], ["Zr", 0.7152, 0.9421, 0.18], ["O", 0.7783, 0.2085, 0.4689], ["O", 0.4579, 0.8149, 0.4475], ["O", 0.4629, 0.2013, 0.6739], ["Zr", 0.6978, 0.0908, 0.9107], ["Ta", 0.8499, 0.6209, 0.2191], ["Zr", 0.6248, 0.2418, 0.5963], ["O", 0.8228, 0.0891, 0.2638], ["O", 0.9893, 0.2408, 0.2913], ["O", 0.4744, 0.9311, 0.795], ["O", 0.2083, 0.487, 0.139], ["Ta", 0.4218, 0.0052, 0.937], ["Zr", 0.595, 0.5449, 0.7407], ["O", 0.2164, 0.2848, 0.9408], ["Ta", 0.9365, 0.8493, 0.4385], ["O", 0.3616, 0.1202, 0.4538], ["Zr", 0.2917, 0.1079, 0.6148], ["Ta", 0.1309, 0.1206, 0.9175], ["O", 0.6751, 0.3991, 0.6466], ["O", 0.7712, 0.5189, 0.0872], ["Zr", 0.1338, 0.3561, 0.2628], ["Ta", 0.1093, 0.3694, 0.6049], ["O", 0.2382, 0.6114, 0.3528], ["Ta", 0.7779, 0.818, 0.7117], ["Ta", 0.6877, 0.2073, 0.3117], ["Zr", 0.9011, 0.202, 0.1171], ["O", 0.0862, 0.9728, 0.843], ["O", 0.043, 0.9868, 0.3435], ["O", 0.7618, 0.2657, 0.9809], ["O", 0.4025, 0.8487, 0.0214], ["Ta", 0.1227, 0.4449, 0.9843], ["O", 0.7029, 0.7057, 0.8136], ["O", 0.77, 0.8525, 0.3448], ["Zr", 0.1366, 0.6764, 0.1942], ["O", 0.9809, 0.2097, 0.8725], ["O", 0.746, 0.6033, 0.3455], ["O", 0.0522, 0.0893, 0.0752], ["O", 0.2211, 0.1827, 0.2412], ["Ta", 0.2987, 0.5906, 0.7494], ["O", 0.9966, 0.5255, 0.24], ["O", 0.2183, 0.7272, 0.8263], ["O", 0.3436, 0.6691, 0.1598], ["O", 0.1178, 0.3935, 0.4408], ["O", 0.5955, 0.0619, 0.2784], ["O", 0.1533, 0.523, 0.6635], ["O", 0.6383, 0.8738, 0.61], ["O", 0.5905, 0.9814, 0.0267], ["O", 0.2425, 0.8345, 0.2847], ["O", 0.8195, 0.7438, 0.0887], ["O", 0.5521, 0.26, 0.4164], ["O", 0.1236, 0.8427, 0.0905], ["O", 0.0522, 0.6282, 0.0161]]}, "run_times": ["r²SCAN and HSE06 on the channel's crystal in our DFT code (8 atoms): 46 s on 16 vCPUs (Intel Xeon).", "melt, quench and vibrations of the glass with PET-MAD, 6 runs (96 atoms): 2,016 to 2,925 s each on 4 vCPUs (AMD EPYC).", "r²SCAN relaxation of the glass in our DFT code, 6 runs (96 atoms): 234 to 653 s each on 16 vCPUs (AMD EPYC, Intel Xeon).", "levels of the glass in our DFT code, once with HSE06 and twice with dielectric-dependent PBE0, 6 runs (96 atoms): 194 to 673 s each on 16 vCPUs (AMD EPYC, Intel Xeon).", "melt and quench of the insulator on the channel with PET-MAD, 10 runs (228 atoms): 960 to 3,645 s each on 16 vCPUs (AMD EPYC).", "r²SCAN relaxation of the stack in our DFT code, 10 runs (228 atoms): 246 to 506 s each on 16 vCPUs (AMD EPYC, Intel Xeon)."]}